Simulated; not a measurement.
{"formula": "CeZnIn", "space_group": "P6_3/mmc", "property": "surface energy and work function", "of": {"face": "(1 0 -1 0)", "termination": "half a plane of Ce, with ZnIn at 1.37 Å beneath it as cut"}, "method": {"name": "r²SCAN on a slab", "program": "dft", "known_error": "In our r²SCAN tests on four faces of Fe and Ni, work functions were 0.25 to 1.0 eV too low, and Fe's mean surface energy matched measurement; other magnets' are untested."}, "notes": ["The slab was started in the crystal's magnetic order, and no other was tried at the face.", "Its f electrons can settle in other orbitals than the crystal's, which isn't checked directly. In our tests that moved a metal's surface energy by about 0.1 J/m², and made an oxide's far too high.", "The surface stress is rough: in our test on one face of a metal, it went from 0.8 to 1.9 N/m with the mesh and the thickness.", "The moments are sizes, for each element's outermost atoms, however deep those lie. Each is within a sphere whose radius is about 0.4 of its atom's shortest bond, so a change in that bond at the face changes the value by that alone.", "The cut leaves half of one plane on each side, and a face that ends in a whole plane can have very different values.", "The cut breaks 16.5 Ce–In (3.34 Å), 16.5 Ce–Zn (3.34 Å), 5.5 Ce–Ce (3.84 Å) and 5.5 Zn–In (2.74 Å) bonds per nm², for the two new faces together.", "The slab is bare and stoichiometric. A learned potential (PET-OMat) chose its cut and starting positions, from which r²SCAN relaxed it, with its middle held. A reconstruction may have been missed, and no other thickness was tried.", "The remaining notes are on the crystal's structure and ground state.", "A real form can lie above another if it is made at high pressure or temperature. DFT can also misrank two forms, as r²SCAN puts rutile above anatase, and hcp Co above bcc.", "r²SCAN leaves the 4f electron of trivalent Ce at the Fermi level, which can make an insulator a metal. A partly filled 4f shell has several states in r²SCAN, and a calculation can end in one that is up to 0.1 eV per atom above the lowest.", "r²SCAN can give a metal moments that are too large, or that the real one lacks, and can choose the wrong order."], "caution": "Some of these results are doubtful; see the notes after them.", "structure": {"cell": {"a": 4.74, "c": 7.672}, "sites": [["Ce", "2a", 0, 0, 0], ["Zn", "2c", "1/3", "2/3", 0.25], ["In", "2d", "1/3", "2/3", 0.75]], "relaxed_in": "r²SCAN", "starting_structure": "a calculated one from the Materials Project", "slab": {"atoms": 24, "thickness_A": 16.4, "surface_cell": {"a": 4.74, "b": 7.67, "gamma": 90.0}}}, "values": {"surface_energy_J_per_m2": 1.27, "work_function_eV": 2.26, "tensile_surface_stress_averaged_over_directions_N_per_m": 0.3, "outer_atoms_move_out_from_slab_middle_A": {"Ce": -0.1}, "moment_within_spheres_of_topmost_atoms_μB": {"Ce": 1.17}, "their_moment_within_spheres_in_the_crystal_μB": {"Ce": 1.13}}, "ground_state": {"method": "r²SCAN", "program": "dft", "energy_above_hull_meV_per_atom": 37, "magnetic_order": "antiferromagnetic"}, "notes_on_the_results": {"notes": ["Those differ slightly, which adds to the error of any difference between the runs, and can by itself fail a check.", "The final run lies 0.06 J/m² below the end of the relaxation, so it may be in another state of its spins or orbitals, in which the atoms weren't relaxed.", "Another cut of this face gives 1.37 J/m².", "The remaining notes are on the crystal's structure and ground state.", "The crystal lies 37 meV per atom above another structure of this formula, one from OQMD in space group P6_3mc."]}, "run_times": {"this_property": ["The learned potential PET-OMat, first guess at the structure, which DFT may not use (12 atoms): 8 s on 4 vCPUs (Intel Xeon).", "The learned potential PET-OMat, screening and relaxations of candidate slabs, 3 runs (at most 96 atoms): from 66 s (1 face) to 5.5 min (13 faces) on 16 vCPUs (AMD EPYC), summing to 7.8 min.", "r²SCAN relaxation in a fixed cell, with its SCF unconverged, 6 runs (spin-polarised, cell with vacuum): from 12 min (24 atoms, 40 k-points) to 1.9 h (48 atoms, 24 k-points) on 16 vCPUs (AMD EPYC), summing to 4.4 h.", "r²SCAN relaxation in a fixed cell, 4 runs (24 atoms, spin-polarised, cell with vacuum): from 45 min (40 k-points, 4 steps) to 99 min (40 k-points, 7 steps) on 32 vCPUs (AMD EPYC), summing to 4.5 h.", "r²SCAN single point, with its SCF unconverged, 4 runs (24 atoms, spin-polarised, cell with vacuum): from 32 min (60 k-points) to 56 min (96 k-points) on 16 vCPUs (AMD EPYC), summing to 2.8 h.", "r²SCAN single point, 4 runs (24 atoms, spin-polarised, cell with vacuum): from 41 min (96 k-points) to 2.3 h (84 k-points) on 32 vCPUs, summing to 5.5 h.", "r²SCAN single point, 3 runs (12 atoms, spin-polarised): from 37 s (756 k-points) to 62 s (720 k-points) on 16 vCPUs (AMD EPYC), summing to 2.4 min.", "r²SCAN relaxation in a fixed cell, out of memory (48 atoms, 24 k-points, spin-polarised, cell with vacuum): 3 s on 32 vCPUs (AMD EPYC).", "Together these used 438 vCPU-hours.", "These runs were for 5 cuts of its faces together."]}}